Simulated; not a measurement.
{"material": "amorphous Mg₀.₆Sr₀.₄O₀.₆₁N₀.₂₆ on GaN", "family": "amorphous insulators on GaN and silicon carbide", "design": {"channel": "GaN", "host": "Mg", "guest": "Sr", "share": 0.4, "nitrogen": 0.3}, "what": "one periodic stack of amorphous Mg₀.₆Sr₀.₄O₀.₆₁N₀.₂₆ and GaN(0001), with two interfaces", "formula": "Ga120Mg41Sr27H18N140O47", "method": "Quenched from the melt with the learned potential PET-MAD, and partly relaxed in r²SCAN with the channel's inner planes held. The barriers use this stack's line-up, HSE06 edges for the channel, and dielectric-dependent PBE0 edges for the vibrating glass. The channel is two mirrored halves, whose backs are capped with hydrogen and face each other across a gap.", "check_against_measurements": {"summary": "Barriers for holes were compared with 18 photoemission values from three groups, mostly of simple oxides on GaN. A change of insulator within one group's values was 0.63 eV off, against 1.03 eV for predicting no change, but among the metal oxides alone it was hardly better than predicting no change. Barriers for electrons failed the same check (1.6 eV off, no better than no change), and oxynitrides, the interface's own dipole and the other properties are unchecked.", "properties": {"barrier for holes": {"bar": "missed, with an error in a change of 0.63 eV, where 0.5 was allowed and predicting no change gives 1.03", "least_change_taken_as_resolved": "0.65 eV"}}, "failed": {"barrier for electrons": "an error in a change of 1.63 eV, against a bar of 0.50 and 1.60 for predicting no change"}}, "known_limit": "Against 12 measured cases on GaN and SiC, ten of this method's conduction edges were within about 0.8 eV, as often high as low. MgO's was about 3 eV too low, and that of an oxide of Al and Ti 1.5 eV too high. So a change in the barrier for electrons between insulators was no better than predicting none.", "caveats": ["By our own rule, a cell is partly crystallised if its cations' strongest Bragg peak is over half a perfect crystal's. Glassy ones have 0.15 to 0.4 of it, and some lie between.", "The hybrid's gaps of these glasses can miss those of real films by about 2 eV either way. Silica's is 9.9 eV against a measured 8.9 (Afanas'ev and Stesmans, 2000), and MgO's barriers on GaN are 2.3 eV for holes and 0.1 for electrons, against a measured 1.2 and 2.8 (Supardan and colleagues, 2019)."], "why_null": "On GaN, this method put the conduction edge about 3 eV too low for MgO, and 1.5 eV too high for an oxide of Al and Ti, so it gives no barrier for electrons for insulators like those.", "against_photoemission": "This very pair wasn't compared. In the check's MgO on GaN, the insulator's conduction edge over the channel's valence edge is 2.91 eV below one group's measured value, and the barrier for holes is 1.12 eV above one group's measured value. Nitrogen moves the valence edge, and this design may miss by another amount.", "quench_ps": 13.8, "partly_crystallised": false, "strongest_bragg_peak_of_the_cations": 0.232, "barriers_ev": {"electrons": null, "holes": -0.984}, "r2scan_gap_at_one_k_point_ev": 0.796, "largest_force_left_ev_angstrom": 0.141, "structure_from_learned_potential": {"lattice_angstrom": [[9.567, 5.524, 0.0], [-9.567, 5.524, 0.0], [0.0, 0.0, 51.453]], "sites_fractional": [["Ga", 0.0081, 0.5039, 0.5514], ["Ga", 0.1823, 0.8422, 0.5468], ["Ga", 0.9974, 0.9973, 0.5395], ["Ga", 0.1634, 0.3295, 0.5448], ["Ga", 0.3496, 0.6695, 0.5437], ["Ga", 0.3566, 0.1832, 0.5479], ["Ga", 0.5, 0.5217, 0.544], ["Ga", 0.6498, 0.8162, 0.5461], ["Ga", 0.5002, 0.007, 0.5353], ["Ga", 0.6402, 0.3253, 0.5475], ["Ga", 0.8354, 0.6705, 0.5484], ["Ga", 0.8201, 0.1724, 0.5481], ["N", 0.1744, 0.6693, 0.5349], ["N", 0.3349, 0.0104, 0.5313], ["N", 0.1717, 0.1635, 0.5344], ["N", 0.3233, 0.4944, 0.5307], ["N", 0.503, 0.842, 0.5305], ["N", 0.4983, 0.3531, 0.5309], ["N", 0.6783, 0.6724, 0.5312], ["N", 0.825, 0.9972, 0.5362], ["N", 0.6638, 0.1755, 0.5309], ["N", 0.8302, 0.4965, 0.5375], ["N", 0.007, 0.8332, 0.5338], ["N", 0.9954, 0.3319, 0.5341], ["Ga", 0.1665, 0.6654, 0.4961], ["Ga", 0.3302, 0.001, 0.4936], ["Ga", 0.17, 0.1685, 0.495], ["Ga", 0.3323, 0.4985, 0.4938], ["Ga", 0.5001, 0.8322, 0.4928], ["Ga", 0.5004, 0.3358, 0.4944], ["Ga", 0.6686, 0.6663, 0.4944], ["Ga", 0.83, 0.9999, 0.4954], ["Ga", 0.6696, 0.171, 0.4935], ["Ga", 0.8328, 0.4989, 0.4973], ["Ga", 0.0001, 0.8305, 0.495], ["Ga", 0.9997, 0.3346, 0.4961], ["N", 0.0, 0.5, 0.4824], ["N", 0.1667, 0.8333, 0.4824], ["N", 0.0, 0.0, 0.4824], ["N", 0.1667, 0.3333, 0.4824], ["N", 0.3333, 0.6667, 0.4824], ["N", 0.3333, 0.1667, 0.4824], ["N", 0.5, 0.5, 0.4824], ["N", 0.6667, 0.8333, 0.4824], ["N", 0.5, 0.0, 0.4824], ["N", 0.6667, 0.3333, 0.4824], ["N", 0.8333, 0.6667, 0.4824], ["N", 0.8333, 0.1667, 0.4824], ["Ga", 0.0, 0.5, 0.4444], ["Ga", 0.1667, 0.8333, 0.4444], ["Ga", 0.0, 0.0, 0.4444], ["Ga", 0.1667, 0.3333, 0.4444], ["Ga", 0.3333, 0.6667, 0.4444], ["Ga", 0.3333, 0.1667, 0.4444], ["Ga", 0.5, 0.5, 0.4444], ["Ga", 0.6667, 0.8333, 0.4444], ["Ga", 0.5, 0.0, 0.4444], ["Ga", 0.6667, 0.3333, 0.4444], ["Ga", 0.8333, 0.6667, 0.4444], ["Ga", 0.8333, 0.1667, 0.4444], ["N", 0.1667, 0.6667, 0.4319], ["N", 0.3333, 1.0, 0.4319], ["N", 0.1667, 0.1667, 0.4319], ["N", 0.3333, 0.5, 0.4319], ["N", 0.5, 0.8333, 0.4319], ["N", 0.5, 0.3333, 0.4319], ["N", 0.6667, 0.6667, 0.4319], ["N", 0.8333, 1.0, 0.4319], ["N", 0.6667, 0.1667, 0.4319], ["N", 0.8333, 0.5, 0.4319], ["N", 0.0, 0.8333, 0.4319], ["N", 1.0, 0.3333, 0.4319], ["Ga", 0.1667, 0.6667, 0.3939], ["Ga", 0.3333, 1.0, 0.3939], ["Ga", 0.1667, 0.1667, 0.3939], ["Ga", 0.3333, 0.5, 0.3939], ["Ga", 0.5, 0.8333, 0.3939], ["Ga", 0.5, 0.3333, 0.3939], ["Ga", 0.6667, 0.6667, 0.3939], ["Ga", 0.8333, 1.0, 0.3939], ["Ga", 0.6667, 0.1667, 0.3939], ["Ga", 0.8333, 0.5, 0.3939], ["Ga", 0.0, 0.8333, 0.3939], ["Ga", 1.0, 0.3333, 0.3939], ["N", 0.0, 0.5, 0.3814], ["N", 0.1667, 0.8333, 0.3814], ["N", 0.0, 0.0, 0.3814], ["N", 0.1667, 0.3333, 0.3814], ["N", 0.3333, 0.6667, 0.3814], ["N", 0.3333, 0.1667, 0.3814], ["N", 0.5, 0.5, 0.3814], ["N", 0.6667, 0.8333, 0.3814], ["N", 0.5, 0.0, 0.3814], ["N", 0.6667, 0.3333, 0.3814], ["N", 0.8333, 0.6667, 0.3814], ["N", 0.8333, 0.1667, 0.3814], ["Ga", 0.0, 0.5, 0.3434], ["Ga", 0.1667, 0.8333, 0.3434], ["Ga", 0.0, 0.0, 0.3434], ["Ga", 0.1667, 0.3333, 0.3434], ["Ga", 0.3333, 0.6667, 0.3434], ["Ga", 0.3333, 0.1667, 0.3434], ["Ga", 0.5, 0.5, 0.3434], ["Ga", 0.6667, 0.8333, 0.3434], ["Ga", 0.5, 0.0, 0.3434], ["Ga", 0.6667, 0.3333, 0.3434], ["Ga", 0.8333, 0.6667, 0.3434], ["Ga", 0.8333, 0.1667, 0.3434], ["N", 0.1667, 0.6667, 0.331], ["N", 0.3333, 1.0, 0.331], ["N", 0.1667, 0.1667, 0.331], ["N", 0.3333, 0.5, 0.331], ["N", 0.5, 0.8333, 0.331], ["N", 0.5, 0.3333, 0.331], ["N", 0.6667, 0.6667, 0.331], ["N", 0.8333, 1.0, 0.331], ["N", 0.6667, 0.1667, 0.331], ["N", 0.8333, 0.5, 0.331], ["N", 0.0, 0.8333, 0.331], ["N", 1.0, 0.3333, 0.331], ["H", 0.3333, 1.0, 0.3111], ["H", 0.1667, 0.1667, 0.3111], ["H", 0.3333, 0.5, 0.3111], ["H", 0.5, 0.8333, 0.3111], ["H", 0.6667, 0.6667, 0.3111], ["H", 0.6667, 0.1667, 0.3111], ["H", 0.8333, 0.5, 0.3111], ["H", 0.0, 0.8333, 0.3111], ["H", 1.0, 0.3333, 0.3111], ["Ga", 0.0019, 0.4968, 0.997], ["Ga", 0.1859, 0.8347, 0.0015], ["Ga", 0.0049, 0.0004, 0.9999], ["Ga", 0.1713, 0.3352, 0.9952], ["Ga", 0.3358, 0.6869, 0.9998], ["Ga", 0.34, 0.1704, 0.0001], ["Ga", 0.5002, 0.504, 0.0072], ["Ga", 0.6699, 0.8365, 0.0016], ["Ga", 0.4883, 0.9881, 0.0014], ["Ga", 0.6721, 0.3337, 0.0004], ["Ga", 0.8429, 0.6676, 0.9996], ["Ga", 0.8328, 0.1667, 0.9945], ["N", 0.1617, 0.6596, 0.0132], ["N", 0.3355, 0.0055, 0.0149], ["N", 0.1708, 0.17, 0.012], ["N", 0.3347, 0.5109, 0.0107], ["N", 0.5067, 0.8342, 0.0146], ["N", 0.5062, 0.3396, 0.0133], ["N", 0.6737, 0.6689, 0.0122], ["N", 0.8379, 0.0026, 0.0116], ["N", 0.6626, 0.1602, 0.0109], ["N", 0.8388, 0.5006, 0.0122], ["N", 0.0111, 0.8343, 0.0113], ["N", 0.0007, 0.3309, 0.0103], ["Ga", 0.1647, 0.6645, 0.0508], ["Ga", 0.3335, 0.0008, 0.0518], ["Ga", 0.1671, 0.1677, 0.0497], ["Ga", 0.3299, 0.5005, 0.0503], ["Ga", 0.5006, 0.8332, 0.0516], ["Ga", 0.5007, 0.3318, 0.0514], ["Ga", 0.6696, 0.6688, 0.0512], ["Ga", 0.8349, 0.0025, 0.0498], ["Ga", 0.6672, 0.1651, 0.0495], ["Ga", 0.8352, 0.5002, 0.0501], ["Ga", 0.0021, 0.8343, 0.0501], ["Ga", 0.9997, 0.3326, 0.0485], ["N", 0.0, 0.5, 0.0629], ["N", 0.1667, 0.8333, 0.0629], ["N", 0.0, 0.0, 0.0629], ["N", 0.1667, 0.3333, 0.0629], ["N", 0.3333, 0.6667, 0.0629], ["N", 0.3333, 0.1667, 0.0629], ["N", 0.5, 0.5, 0.0629], ["N", 0.6667, 0.8333, 0.0629], ["N", 0.5, 0.0, 0.0629], ["N", 0.6667, 0.3333, 0.0629], ["N", 0.8333, 0.6667, 0.0629], ["N", 0.8333, 0.1667, 0.0629], ["Ga", 0.0, 0.5, 0.101], ["Ga", 0.1667, 0.8333, 0.101], ["Ga", 0.0, 0.0, 0.101], ["Ga", 0.1667, 0.3333, 0.101], ["Ga", 0.3333, 0.6667, 0.101], ["Ga", 0.3333, 0.1667, 0.101], ["Ga", 0.5, 0.5, 0.101], ["Ga", 0.6667, 0.8333, 0.101], ["Ga", 0.5, 0.0, 0.101], ["Ga", 0.6667, 0.3333, 0.101], ["Ga", 0.8333, 0.6667, 0.101], ["Ga", 0.8333, 0.1667, 0.101], ["N", 0.1667, 0.6667, 0.1134], ["N", 0.3333, 1.0, 0.1134], ["N", 0.1667, 0.1667, 0.1134], ["N", 0.3333, 0.5, 0.1134], ["N", 0.5, 0.8333, 0.1134], ["N", 0.5, 0.3333, 0.1134], ["N", 0.6667, 0.6667, 0.1134], ["N", 0.8333, 1.0, 0.1134], ["N", 0.6667, 0.1667, 0.1134], ["N", 0.8333, 0.5, 0.1134], ["N", 0.0, 0.8333, 0.1134], ["N", 1.0, 0.3333, 0.1134], ["Ga", 0.1667, 0.6667, 0.1514], ["Ga", 0.3333, 1.0, 0.1514], ["Ga", 0.1667, 0.1667, 0.1514], ["Ga", 0.3333, 0.5, 0.1514], ["Ga", 0.5, 0.8333, 0.1514], ["Ga", 0.5, 0.3333, 0.1514], ["Ga", 0.6667, 0.6667, 0.1514], ["Ga", 0.8333, 1.0, 0.1514], ["Ga", 0.6667, 0.1667, 0.1514], ["Ga", 0.8333, 0.5, 0.1514], ["Ga", 0.0, 0.8333, 0.1514], ["Ga", 1.0, 0.3333, 0.1514], ["N", 0.0, 0.5, 0.1639], ["N", 0.1667, 0.8333, 0.1639], ["N", 0.0, 0.0, 0.1639], ["N", 0.1667, 0.3333, 0.1639], ["N", 0.3333, 0.6667, 0.1639], ["N", 0.3333, 0.1667, 0.1639], ["N", 0.5, 0.5, 0.1639], ["N", 0.6667, 0.8333, 0.1639], ["N", 0.5, 0.0, 0.1639], ["N", 0.6667, 0.3333, 0.1639], ["N", 0.8333, 0.6667, 0.1639], ["N", 0.8333, 0.1667, 0.1639], ["Ga", 0.0, 0.5, 0.2019], ["Ga", 0.1667, 0.8333, 0.2019], ["Ga", 0.0, 0.0, 0.2019], ["Ga", 0.1667, 0.3333, 0.2019], ["Ga", 0.3333, 0.6667, 0.2019], ["Ga", 0.3333, 0.1667, 0.2019], ["Ga", 0.5, 0.5, 0.2019], ["Ga", 0.6667, 0.8333, 0.2019], ["Ga", 0.5, 0.0, 0.2019], ["Ga", 0.6667, 0.3333, 0.2019], ["Ga", 0.8333, 0.6667, 0.2019], ["Ga", 0.8333, 0.1667, 0.2019], ["N", 0.1667, 0.6667, 0.2143], ["N", 0.3333, 1.0, 0.2143], ["N", 0.1667, 0.1667, 0.2143], ["N", 0.3333, 0.5, 0.2143], ["N", 0.5, 0.8333, 0.2143], ["N", 0.5, 0.3333, 0.2143], ["N", 0.6667, 0.6667, 0.2143], ["N", 0.8333, 1.0, 0.2143], ["N", 0.6667, 0.1667, 0.2143], ["N", 0.8333, 0.5, 0.2143], ["N", 0.0, 0.8333, 0.2143], ["N", 1.0, 0.3333, 0.2143], ["H", 0.3333, 1.0, 0.2342], ["H", 0.1667, 0.1667, 0.2342], ["H", 0.3333, 0.5, 0.2342], ["H", 0.5, 0.8333, 0.2342], ["H", 0.6667, 0.6667, 0.2342], ["H", 0.6667, 0.1667, 0.2342], ["H", 0.8333, 0.5, 0.2342], ["H", 0.0, 0.8333, 0.2342], ["H", 1.0, 0.3333, 0.2342], ["Mg", 0.7027, 0.5829, 0.6743], ["Mg", 0.2696, 0.833, 0.7205], ["Mg", 0.9769, 0.8291, 0.9389], ["O", 0.0579, 0.3531, 0.9077], ["N", 0.2769, 0.4523, 0.688], ["O", 0.7026, 0.4104, 0.6225], ["N", 0.6234, 0.7151, 0.6661], ["O", 0.8286, 0.4521, 0.7345], ["O", 0.103, 0.9161, 0.8571], ["Sr", 0.8308, 0.8498, 0.7869], ["N", 0.8242, 0.1613, 0.9576], ["Sr", 0.4703, 0.0139, 0.6005], ["N", 0.9473, 0.7082, 0.7807], ["Mg", 0.4612, 0.1012, 0.7565], ["Mg", 0.5306, 0.8607, 0.6484], ["Mg", 0.6896, 0.6909, 0.9483], ["Mg", 0.34, 0.2582, 0.815], ["O", 0.8108, 0.8436, 0.9211], ["O", 0.2921, 0.96, 0.6917], ["O", 0.9974, 0.9889, 0.9634], ["Mg", 0.6408, 0.7609, 0.8981], ["N", 0.3067, 0.8852, 0.7577], ["Mg", 0.2978, 0.6529, 0.6896], ["Sr", 0.185, 0.715, 0.9262], ["Mg", 0.3511, 0.0041, 0.9496], ["O", 0.0074, 0.5045, 0.9605], ["Sr", 0.3043, 0.5558, 0.6012], ["O", 0.138, 0.6347, 0.7115], ["Mg", 0.6281, 0.3317, 0.7227], ["O", 0.7098, 0.3584, 0.9138], ["O", 0.1657, 0.3194, 0.5804], ["O", 0.6849, 0.351, 0.965], ["O", 0.6139, 0.724, 0.8134], ["N", 0.7846, 0.1948, 0.5828], ["Mg", 0.8417, 0.5129, 0.9446], ["Mg", 0.1811, 0.1472, 0.9536], ["Mg", 0.6842, 0.2064, 0.9404], ["Sr", 0.5689, 0.5, 0.7846], ["O", 0.9205, 0.3334, 0.6851], ["O", 0.8914, 0.6548, 0.6879], ["Sr", 0.33, 0.2434, 0.6733], ["Mg", 0.2889, 0.8923, 0.655], ["N", 0.3448, 0.839, 0.9734], ["O", 0.6509, 0.8268, 0.9653], ["O", 0.9528, 0.6493, 0.9161], ["O", 0.2374, 0.8768, 0.5807], ["Mg", 0.6502, 0.8576, 0.6951], ["O", 0.0268, 0.1193, 0.6911], ["N", 0.4995, 0.6682, 0.5694], ["Sr", 0.0463, 0.9042, 0.6824], ["Sr", 0.3534, 0.6201, 0.8117], ["Mg", 0.5008, 0.0154, 0.6926], ["Mg", 0.3448, 0.9385, 0.7977], ["O", 0.9477, 0.4303, 0.7986], ["N", 0.3105, 0.8344, 0.8815], ["O", 0.6559, 0.6122, 0.8786], ["O", 0.2282, 0.755, 0.8163], ["Sr", 0.0543, 0.2901, 0.8162], ["O", 0.4618, 0.7352, 0.9163], ["O", 0.8417, 0.7111, 0.5832], ["O", 0.7015, 0.0441, 0.678], ["N", 0.3103, 0.7006, 0.6485], ["Mg", 0.9517, 0.0574, 0.7282], ["O", 0.5182, 0.0236, 0.9303], ["Sr", 0.4674, 0.4987, 0.72], ["N", 0.9854, 0.2503, 0.741], ["Sr", 0.9967, 0.1689, 0.877], ["Sr", 0.9037, 0.7399, 0.8782], ["Sr", 0.7663, 0.3743, 0.8315], ["Mg", 0.1261, 0.8935, 0.7695], ["Mg", 0.5944, 0.4431, 0.9011], ["Sr", 0.6867, 0.274, 0.6591], ["O", 0.1769, 0.9388, 0.9292], ["O", 0.5238, 0.3995, 0.8311], ["Mg", 0.0897, 0.3268, 0.7063], ["Sr", 0.0649, 0.5648, 0.7572], ["Sr", 0.2845, 0.0503, 0.8881], ["O", 0.1542, 0.9444, 0.6397], ["O", 0.5597, 0.5137, 0.9347], ["N", 0.3661, 0.5481, 0.8545], ["N", 0.5733, 0.387, 0.689], ["Mg", 0.4253, 0.5478, 0.6582], ["O", 0.6161, 0.8845, 0.8741], ["O", 0.8422, 0.6749, 0.9636], ["N", 0.1872, 0.3328, 0.9593], ["O", 0.1972, 0.2148, 0.8445], ["O", 0.0291, 0.9527, 0.7436], ["O", 0.3924, 0.3092, 0.8947], ["Sr", 0.6943, 0.9835, 0.8324], ["Mg", 0.0159, 0.637, 0.8107], ["O", 0.4814, 0.2968, 0.75], ["O", 0.9601, 0.5964, 0.8486], ["Mg", 0.3914, 0.7091, 0.8742], ["Sr", 0.0466, 0.7376, 0.6075], ["O", 0.9266, 0.0329, 0.8192], ["Mg", 0.5184, 0.3441, 0.9518], ["Mg", 0.5702, 0.5996, 0.8445], ["Sr", 0.6682, 0.7135, 0.6113], ["Mg", 0.9017, 0.1363, 0.6657], ["N", 0.3819, 0.4012, 0.6288], ["Mg", 0.9392, 0.5156, 0.7016], ["Mg", 0.8047, 0.3852, 0.595], ["O", 0.5686, 0.0592, 0.7883], ["Mg", 0.785, 0.0728, 0.6113], ["O", 0.6204, 0.6697, 0.7511], ["Mg", 0.3579, 0.3672, 0.8615], ["O", 0.307, 0.3912, 0.792], ["Sr", 0.0966, 0.4464, 0.6509], ["N", 0.9689, 0.2019, 0.6292], ["N", 0.0206, 0.5049, 0.5889], ["O", 0.6074, 0.14, 0.7252], ["Mg", 0.8301, 0.987, 0.9494], ["O", 0.6191, 0.9004, 0.6146], ["Sr", 0.7963, 0.2546, 0.7663], ["Sr", 0.8436, 0.6916, 0.7359], ["N", 0.4925, 0.2333, 0.5769], ["Sr", 0.168, 0.165, 0.614], ["Sr", 0.221, 0.2061, 0.7602], ["Mg", 0.1024, 0.0235, 0.8277], ["Mg", 0.7875, 0.154, 0.7122], ["Mg", 0.505, 0.8529, 0.9486], ["N", 0.3634, 0.171, 0.9646], ["O", 0.4528, 0.8237, 0.7065], ["Sr", 0.322, 0.4604, 0.9203], ["Mg", 0.1749, 0.7824, 0.8519], ["Sr", 0.5438, 0.8628, 0.7517], ["N", 0.2459, 0.0644, 0.7967], ["Mg", 0.5179, 0.3598, 0.6092], ["O", 0.4876, 0.0336, 0.6499], ["Sr", 0.9222, 0.4368, 0.888], ["Mg", 0.9947, 0.3067, 0.5937], ["Mg", 0.5042, 0.9316, 0.8976], ["O", 0.7516, 0.9613, 0.7262], ["O", 0.8634, 0.2421, 0.8516], ["Mg", 0.0136, 0.3317, 0.9463]]}, "structure_after_r2scan": {"lattice_angstrom": [[9.567, 5.524, 0.0], [-9.567, 5.524, 0.0], [0.0, 0.0, 51.453]], "sites_fractional": [["Ga", 0.0038, 0.5001, 0.5517], ["Ga", 0.1793, 0.8395, 0.5471], ["Ga", 0.9965, 0.9957, 0.5398], ["Ga", 0.1613, 0.3274, 0.5452], ["Ga", 0.3477, 0.6669, 0.5444], ["Ga", 0.3549, 0.1809, 0.548], ["Ga", 0.4977, 0.5196, 0.5446], ["Ga", 0.6473, 0.8133, 0.5467], ["Ga", 0.5, 0.0062, 0.5364], ["Ga", 0.6385, 0.3231, 0.5476], ["Ga", 0.8324, 0.6689, 0.5485], ["Ga", 0.8183, 0.1695, 0.548], ["N", 0.1725, 0.6669, 0.5352], ["N", 0.3337, 0.0077, 0.5316], ["N", 0.1705, 0.1621, 0.5344], ["N", 0.3217, 0.4925, 0.5309], ["N", 0.5012, 0.8403, 0.531], ["N", 0.4966, 0.3513, 0.5311], ["N", 0.6751, 0.6702, 0.5313], ["N", 0.8239, 0.995, 0.5361], ["N", 0.6625, 0.1744, 0.5309], ["N", 0.8279, 0.4951, 0.5374], ["N", 0.0047, 0.831, 0.5339], ["N", 0.9938, 0.3298, 0.534], ["Ga", 0.1664, 0.6649, 0.4965], ["Ga", 0.3304, 0.0009, 0.494], ["Ga", 0.1698, 0.1683, 0.4952], ["Ga", 0.332, 0.4983, 0.4941], ["Ga", 0.5, 0.8323, 0.4933], ["Ga", 0.5004, 0.3361, 0.4946], ["Ga", 0.6683, 0.6661, 0.4946], ["Ga", 0.8298, 0.9995, 0.4957], ["Ga", 0.669, 0.1706, 0.4937], ["Ga", 0.8323, 0.4986, 0.4975], ["Ga", 0.9999, 0.8303, 0.4952], ["Ga", 0.9995, 0.3344, 0.4963], ["N", 0.0, 0.5, 0.4824], ["N", 0.1667, 0.8333, 0.4824], ["N", 0.0, 0.0, 0.4824], ["N", 0.1667, 0.3333, 0.4824], ["N", 0.3333, 0.6667, 0.4824], ["N", 0.3333, 0.1667, 0.4824], ["N", 0.5, 0.5, 0.4824], ["N", 0.6667, 0.8333, 0.4824], ["N", 0.5, 0.0, 0.4824], ["N", 0.6667, 0.3333, 0.4824], ["N", 0.8333, 0.6667, 0.4824], ["N", 0.8333, 0.1667, 0.4824], ["Ga", 0.0, 0.5, 0.4444], ["Ga", 0.1667, 0.8333, 0.4444], ["Ga", 0.0, 0.0, 0.4444], ["Ga", 0.1667, 0.3333, 0.4444], ["Ga", 0.3333, 0.6667, 0.4444], ["Ga", 0.3333, 0.1667, 0.4444], ["Ga", 0.5, 0.5, 0.4444], ["Ga", 0.6667, 0.8333, 0.4444], ["Ga", 0.5, 0.0, 0.4444], ["Ga", 0.6667, 0.3333, 0.4444], ["Ga", 0.8333, 0.6667, 0.4444], ["Ga", 0.8333, 0.1667, 0.4444], ["N", 0.1667, 0.6667, 0.4319], ["N", 0.3333, 1.0, 0.4319], ["N", 0.1667, 0.1667, 0.4319], ["N", 0.3333, 0.5, 0.4319], ["N", 0.5, 0.8333, 0.4319], ["N", 0.5, 0.3333, 0.4319], ["N", 0.6667, 0.6667, 0.4319], ["N", 0.8333, 1.0, 0.4319], ["N", 0.6667, 0.1667, 0.4319], ["N", 0.8333, 0.5, 0.4319], ["N", 0.0, 0.8333, 0.4319], ["N", 1.0, 0.3333, 0.4319], ["Ga", 0.1667, 0.6667, 0.3939], ["Ga", 0.3333, 1.0, 0.3939], ["Ga", 0.1667, 0.1667, 0.3939], ["Ga", 0.3333, 0.5, 0.3939], ["Ga", 0.5, 0.8333, 0.3939], ["Ga", 0.5, 0.3333, 0.3939], ["Ga", 0.6667, 0.6667, 0.3939], ["Ga", 0.8333, 1.0, 0.3939], ["Ga", 0.6667, 0.1667, 0.3939], ["Ga", 0.8333, 0.5, 0.3939], ["Ga", 0.0, 0.8333, 0.3939], ["Ga", 1.0, 0.3333, 0.3939], ["N", 0.0, 0.5, 0.3814], ["N", 0.1667, 0.8333, 0.3814], ["N", 0.0, 0.0, 0.3814], ["N", 0.1667, 0.3333, 0.3814], ["N", 0.3333, 0.6667, 0.3814], ["N", 0.3333, 0.1667, 0.3814], ["N", 0.5, 0.5, 0.3814], ["N", 0.6667, 0.8333, 0.3814], ["N", 0.5, 0.0, 0.3814], ["N", 0.6667, 0.3333, 0.3814], ["N", 0.8333, 0.6667, 0.3814], ["N", 0.8333, 0.1667, 0.3814], ["Ga", 0.0, 0.5, 0.3434], ["Ga", 0.1667, 0.8333, 0.3434], ["Ga", 0.0, 0.0, 0.3434], ["Ga", 0.1667, 0.3333, 0.3434], ["Ga", 0.3333, 0.6667, 0.3434], ["Ga", 0.3333, 0.1667, 0.3434], ["Ga", 0.5, 0.5, 0.3434], ["Ga", 0.6667, 0.8333, 0.3434], ["Ga", 0.5, 0.0, 0.3434], ["Ga", 0.6667, 0.3333, 0.3434], ["Ga", 0.8333, 0.6667, 0.3434], ["Ga", 0.8333, 0.1667, 0.3434], ["N", 0.1667, 0.6667, 0.331], ["N", 0.3333, 1.0, 0.331], ["N", 0.1667, 0.1667, 0.331], ["N", 0.3333, 0.5, 0.331], ["N", 0.5, 0.8333, 0.331], ["N", 0.5, 0.3333, 0.331], ["N", 0.6667, 0.6667, 0.331], ["N", 0.8333, 1.0, 0.331], ["N", 0.6667, 0.1667, 0.331], ["N", 0.8333, 0.5, 0.331], ["N", 0.0, 0.8333, 0.331], ["N", 1.0, 0.3333, 0.331], ["H", 0.3333, 1.0, 0.3111], ["H", 0.1667, 0.1667, 0.3111], ["H", 0.3333, 0.5, 0.3111], ["H", 0.5, 0.8333, 0.3111], ["H", 0.6667, 0.6667, 0.3111], ["H", 0.6667, 0.1667, 0.3111], ["H", 0.8333, 0.5, 0.3111], ["H", 0.0, 0.8333, 0.3111], ["H", 1.0, 0.3333, 0.3111], ["Ga", 0.0003, 0.4942, 0.9971], ["Ga", 0.1842, 0.8327, 0.0012], ["Ga", 0.0032, 0.9979, 0.0], ["Ga", 0.1683, 0.3309, 0.9953], ["Ga", 0.3344, 0.6848, 0.9997], ["Ga", 0.3382, 0.1673, 0.0], ["Ga", 0.4986, 0.5019, 0.0067], ["Ga", 0.6673, 0.8338, 0.0016], ["Ga", 0.4867, 0.9858, 0.001], ["Ga", 0.6704, 0.3314, 0.0005], ["Ga", 0.8408, 0.6651, 0.9997], ["Ga", 0.8301, 0.1634, 0.995], ["N", 0.1607, 0.6582, 0.0131], ["N", 0.3344, 0.0023, 0.0149], ["N", 0.1692, 0.167, 0.0121], ["N", 0.3328, 0.5083, 0.0106], ["N", 0.5049, 0.8324, 0.0147], ["N", 0.5047, 0.3376, 0.0132], ["N", 0.6721, 0.6672, 0.0123], ["N", 0.8359, 0.9995, 0.0117], ["N", 0.6608, 0.1581, 0.0111], ["N", 0.8375, 0.4985, 0.0123], ["N", 0.0095, 0.8318, 0.0113], ["N", 0.9988, 0.3286, 0.0105], ["Ga", 0.1645, 0.6644, 0.0507], ["Ga", 0.3334, 0.0005, 0.0516], ["Ga", 0.1668, 0.1673, 0.0497], ["Ga", 0.3297, 0.5005, 0.05], ["Ga", 0.5004, 0.8333, 0.0516], ["Ga", 0.5006, 0.3319, 0.0512], ["Ga", 0.6692, 0.6684, 0.0511], ["Ga", 0.8346, 0.0021, 0.0497], ["Ga", 0.6666, 0.1647, 0.0495], ["Ga", 0.8351, 0.4999, 0.05], ["Ga", 0.0021, 0.834, 0.0499], ["Ga", 0.9994, 0.3323, 0.0485], ["N", 0.0, 0.5, 0.0629], ["N", 0.1667, 0.8333, 0.0629], ["N", 0.0, 0.0, 0.0629], ["N", 0.1667, 0.3333, 0.0629], ["N", 0.3333, 0.6667, 0.0629], ["N", 0.3333, 0.1667, 0.0629], ["N", 0.5, 0.5, 0.0629], ["N", 0.6667, 0.8333, 0.0629], ["N", 0.5, 0.0, 0.0629], ["N", 0.6667, 0.3333, 0.0629], ["N", 0.8333, 0.6667, 0.0629], ["N", 0.8333, 0.1667, 0.0629], ["Ga", 0.0, 0.5, 0.101], ["Ga", 0.1667, 0.8333, 0.101], ["Ga", 0.0, 0.0, 0.101], ["Ga", 0.1667, 0.3333, 0.101], ["Ga", 0.3333, 0.6667, 0.101], ["Ga", 0.3333, 0.1667, 0.101], ["Ga", 0.5, 0.5, 0.101], ["Ga", 0.6667, 0.8333, 0.101], ["Ga", 0.5, 0.0, 0.101], ["Ga", 0.6667, 0.3333, 0.101], ["Ga", 0.8333, 0.6667, 0.101], ["Ga", 0.8333, 0.1667, 0.101], ["N", 0.1667, 0.6667, 0.1134], ["N", 0.3333, 1.0, 0.1134], ["N", 0.1667, 0.1667, 0.1134], ["N", 0.3333, 0.5, 0.1134], ["N", 0.5, 0.8333, 0.1134], ["N", 0.5, 0.3333, 0.1134], ["N", 0.6667, 0.6667, 0.1134], ["N", 0.8333, 1.0, 0.1134], ["N", 0.6667, 0.1667, 0.1134], ["N", 0.8333, 0.5, 0.1134], ["N", 0.0, 0.8333, 0.1134], ["N", 1.0, 0.3333, 0.1134], ["Ga", 0.1667, 0.6667, 0.1514], ["Ga", 0.3333, 1.0, 0.1514], ["Ga", 0.1667, 0.1667, 0.1514], ["Ga", 0.3333, 0.5, 0.1514], ["Ga", 0.5, 0.8333, 0.1514], ["Ga", 0.5, 0.3333, 0.1514], ["Ga", 0.6667, 0.6667, 0.1514], ["Ga", 0.8333, 1.0, 0.1514], ["Ga", 0.6667, 0.1667, 0.1514], ["Ga", 0.8333, 0.5, 0.1514], ["Ga", 0.0, 0.8333, 0.1514], ["Ga", 1.0, 0.3333, 0.1514], ["N", 0.0, 0.5, 0.1639], ["N", 0.1667, 0.8333, 0.1639], ["N", 0.0, 0.0, 0.1639], ["N", 0.1667, 0.3333, 0.1639], ["N", 0.3333, 0.6667, 0.1639], ["N", 0.3333, 0.1667, 0.1639], ["N", 0.5, 0.5, 0.1639], ["N", 0.6667, 0.8333, 0.1639], ["N", 0.5, 0.0, 0.1639], ["N", 0.6667, 0.3333, 0.1639], ["N", 0.8333, 0.6667, 0.1639], ["N", 0.8333, 0.1667, 0.1639], ["Ga", 0.0, 0.5, 0.2019], ["Ga", 0.1667, 0.8333, 0.2019], ["Ga", 0.0, 0.0, 0.2019], ["Ga", 0.1667, 0.3333, 0.2019], ["Ga", 0.3333, 0.6667, 0.2019], ["Ga", 0.3333, 0.1667, 0.2019], ["Ga", 0.5, 0.5, 0.2019], ["Ga", 0.6667, 0.8333, 0.2019], ["Ga", 0.5, 0.0, 0.2019], ["Ga", 0.6667, 0.3333, 0.2019], ["Ga", 0.8333, 0.6667, 0.2019], ["Ga", 0.8333, 0.1667, 0.2019], ["N", 0.1667, 0.6667, 0.2143], ["N", 0.3333, 1.0, 0.2143], ["N", 0.1667, 0.1667, 0.2143], ["N", 0.3333, 0.5, 0.2143], ["N", 0.5, 0.8333, 0.2143], ["N", 0.5, 0.3333, 0.2143], ["N", 0.6667, 0.6667, 0.2143], ["N", 0.8333, 1.0, 0.2143], ["N", 0.6667, 0.1667, 0.2143], ["N", 0.8333, 0.5, 0.2143], ["N", 0.0, 0.8333, 0.2143], ["N", 1.0, 0.3333, 0.2143], ["H", 0.3333, 1.0, 0.2342], ["H", 0.1667, 0.1667, 0.2342], ["H", 0.3333, 0.5, 0.2342], ["H", 0.5, 0.8333, 0.2342], ["H", 0.6667, 0.6667, 0.2342], ["H", 0.6667, 0.1667, 0.2342], ["H", 0.8333, 0.5, 0.2342], ["H", 0.0, 0.8333, 0.2342], ["H", 1.0, 0.3333, 0.2342], ["Mg", 0.6847, 0.572, 0.6757], ["Mg", 0.2515, 0.8202, 0.721], ["Mg", 0.9716, 0.8226, 0.9389], ["O", 0.036, 0.327, 0.908], ["N", 0.2586, 0.4384, 0.6884], ["O", 0.6931, 0.3993, 0.6229], ["N", 0.6072, 0.7043, 0.6666], ["O", 0.8096, 0.4377, 0.7355], ["O", 0.0862, 0.9012, 0.8578], ["Sr", 0.8082, 0.834, 0.7887], ["N", 0.8178, 0.1534, 0.9582], ["Sr", 0.4593, 0.005, 0.6017], ["N", 0.9267, 0.6943, 0.7823], ["Mg", 0.4422, 0.0878, 0.7568], ["Mg", 0.5174, 0.8501, 0.6493], ["Mg", 0.6843, 0.6843, 0.9482], ["Mg", 0.318, 0.2412, 0.8165], ["O", 0.8074, 0.8376, 0.9218], ["O", 0.2767, 0.9489, 0.6923], ["O", 0.9939, 0.9831, 0.9638], ["Mg", 0.6405, 0.7657, 0.8979], ["N", 0.2856, 0.8708, 0.7583], ["Mg", 0.2802, 0.6395, 0.69], ["Sr", 0.1789, 0.7107, 0.9275], ["Mg", 0.3503, 0.0002, 0.9488], ["O", 0.0043, 0.4994, 0.9607], ["Sr", 0.2972, 0.5513, 0.6025], ["O", 0.1201, 0.6215, 0.7119], ["Mg", 0.6084, 0.3183, 0.7236], ["O", 0.7037, 0.3559, 0.9142], ["O", 0.1591, 0.3135, 0.5807], ["O", 0.682, 0.3458, 0.9652], ["O", 0.5913, 0.7114, 0.8155], ["N", 0.7782, 0.1859, 0.5826], ["Mg", 0.8372, 0.5069, 0.9445], ["Mg", 0.1773, 0.1392, 0.9531], ["Mg", 0.6816, 0.202, 0.9403], ["Sr", 0.5443, 0.4824, 0.7858], ["O", 0.9021, 0.3188, 0.6855], ["O", 0.8725, 0.6415, 0.689], ["Sr", 0.3127, 0.2274, 0.6748], ["Mg", 0.2737, 0.8795, 0.6556], ["N", 0.3436, 0.8353, 0.9731], ["O", 0.6451, 0.8205, 0.9653], ["O", 0.9504, 0.6449, 0.9168], ["O", 0.2277, 0.8715, 0.5812], ["Mg", 0.6321, 0.8438, 0.6959], ["O", 0.0069, 0.1034, 0.6915], ["N", 0.4957, 0.6638, 0.5701], ["Sr", 0.0297, 0.8895, 0.6834], ["Sr", 0.3328, 0.6057, 0.8135], ["Mg", 0.4839, 0.0015, 0.6934], ["Mg", 0.3247, 0.9269, 0.798], ["O", 0.9365, 0.4195, 0.7995], ["N", 0.3127, 0.8375, 0.8805], ["O", 0.6447, 0.6092, 0.8794], ["O", 0.2134, 0.7433, 0.8168], ["Sr", 0.0357, 0.2783, 0.8199], ["O", 0.4556, 0.7302, 0.915], ["O", 0.8353, 0.7098, 0.5832], ["O", 0.6821, 0.0294, 0.6786], ["N", 0.296, 0.6906, 0.6489], ["Mg", 0.9324, 0.042, 0.7286], ["O", 0.5172, 0.0196, 0.9299], ["Sr", 0.4479, 0.4859, 0.721], ["N", 0.9693, 0.2354, 0.7414], ["Sr", 0.9295, 0.1204, 0.8789], ["Sr", 0.8915, 0.7244, 0.8785], ["Sr", 0.7472, 0.3656, 0.8313], ["Mg", 0.1054, 0.8794, 0.7703], ["Mg", 0.5856, 0.4381, 0.9012], ["Sr", 0.669, 0.2627, 0.6603], ["O", 0.1726, 0.9345, 0.9296], ["O", 0.5022, 0.3846, 0.8329], ["Mg", 0.0704, 0.3107, 0.7067], ["Sr", 0.0519, 0.5553, 0.7581], ["Sr", 0.2697, 0.0444, 0.8871], ["O", 0.1384, 0.9314, 0.6402], ["O", 0.5517, 0.5064, 0.9355], ["N", 0.348, 0.5355, 0.857], ["N", 0.5545, 0.3761, 0.69], ["Mg", 0.4109, 0.5338, 0.6591], ["O", 0.668, 0.932, 0.8791], ["O", 0.8373, 0.6688, 0.9639], ["N", 0.1819, 0.3249, 0.9595], ["O", 0.1779, 0.1969, 0.8464], ["O", 0.0097, 0.9369, 0.7439], ["O", 0.3847, 0.3003, 0.8959], ["Sr", 0.6684, 0.9703, 0.833], ["Mg", 0.0014, 0.6252, 0.8115], ["O", 0.461, 0.2838, 0.7509], ["O", 0.9494, 0.5845, 0.8495], ["Mg", 0.3533, 0.6816, 0.8781], ["Sr", 0.0362, 0.7288, 0.608], ["O", 0.9016, 0.0174, 0.8219], ["Mg", 0.5155, 0.3353, 0.9511], ["Mg", 0.55, 0.584, 0.846], ["Sr", 0.6589, 0.7075, 0.6124], ["Mg", 0.8831, 0.1215, 0.6661], ["N", 0.3703, 0.3908, 0.629], ["Mg", 0.9206, 0.5013, 0.7025], ["Mg", 0.7951, 0.3736, 0.5955], ["O", 0.5493, 0.0481, 0.7885], ["Mg", 0.7754, 0.0645, 0.6114], ["O", 0.5986, 0.6553, 0.7532], ["Mg", 0.3351, 0.3513, 0.863], ["O", 0.2862, 0.3766, 0.7942], ["Sr", 0.0825, 0.4344, 0.6518], ["N", 0.9579, 0.191, 0.6297], ["N", 0.0108, 0.4959, 0.589], ["O", 0.5885, 0.127, 0.7257], ["Mg", 0.8264, 0.9805, 0.9498], ["O", 0.608, 0.8935, 0.6154], ["Sr", 0.7841, 0.2462, 0.7668], ["Sr", 0.8228, 0.6761, 0.7376], ["N", 0.4905, 0.2295, 0.5769], ["Sr", 0.158, 0.1545, 0.6147], ["Sr", 0.1971, 0.1932, 0.7616], ["Mg", 0.0798, 0.0086, 0.8289], ["Mg", 0.7687, 0.1392, 0.713], ["Mg", 0.5023, 0.8485, 0.9476], ["N", 0.36, 0.164, 0.9647], ["O", 0.4342, 0.809, 0.7073], ["Sr", 0.3134, 0.4472, 0.9203], ["Mg", 0.1662, 0.7769, 0.852], ["Sr", 0.525, 0.8511, 0.7528], ["N", 0.2209, 0.0489, 0.7979], ["Mg", 0.5094, 0.352, 0.6097], ["O", 0.4714, 0.0236, 0.6502], ["Sr", 0.9145, 0.4246, 0.8874], ["Mg", 0.9878, 0.2985, 0.594], ["Mg", 0.5089, 0.9351, 0.8963], ["O", 0.7323, 0.9472, 0.7269], ["O", 0.8383, 0.2341, 0.852], ["Mg", 0.0066, 0.3216, 0.9465]]}, "definitions": "The barrier for holes is the channel's valence edge less the insulator's, and that for electrons is the insulator's conduction edge less the channel's. By our own rule, the glass's valence edge passes over one filled level for every 20 anions, which in oxides usually puts it 0.2 to 0.7 eV under the highest, and with nitrogen can put it further. Its conduction edge passes over up to as many empty levels that are spread over fewer than ten atoms.", "run_times": ["r²SCAN and HSE06 on the channel's crystal (4 atoms): 11 s on 16 vCPUs (Intel Xeon).", "melt, quench and vibrations of the glass with PET-MAD, 6 runs (121 atoms): 2,590 to 3,122 s each on 4 vCPUs (AMD EPYC).", "r²SCAN relaxation of the glass in the DFT code, 6 runs (121 atoms): 208 to 707 s each on 16 vCPUs (Intel Xeon).", "levels of the glass in the DFT code, once with HSE06 and twice with dielectric-dependent PBE0, 6 runs (121 atoms): 624 to 1,468 s each on 16 vCPUs (Intel Xeon).", "melt and quench of the insulator on the channel with PET-MAD, 10 runs (303 atoms): 765 to 2,216 s each on 16 vCPUs (AMD EPYC, Intel Xeon).", "r²SCAN relaxation of the stack in the DFT code, 10 runs (393 atoms): 577 to 1,870 s each on 16 vCPUs (Intel Xeon)."]}